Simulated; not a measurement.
{"formula": "Sc3Ru", "space_group": "Pnma", "property": "optical response and colour of a metal", "method": {"name": "r²SCAN", "program": "dft", "known_error": "In our tests on 21 metals, its reflectance near 633 nm missed the measured one by 4 percentage points in the median, but by 19 to 28 in copper, TiN and AuAl₂, and in an earlier test by 38 in VN."}, "notes": ["The spectrum is that of independent particles, without local fields or spin–orbit coupling. The free electrons' damping isn't calculated, but taken as 0.1 eV. The transitions between bands are smeared by 0.1 eV, and their lifetimes, which would smooth peaks and dips, are left out.", "A reflectance is a flat surface's at normal incidence, and the colour is that of its mirror reflection in daylight. They and ε are means over polarisations. The film is free-standing and has that mean ε, and the sunlight is AM1.5G. The sphere is far smaller than the wavelength, and a value for a range is a mean over photon energy. The dip is the lowest clear local minimum from 390 to 750 nm, and its place is only rough.", "The lowest plasmon is taken as the first energy at which ε₁ rises through zero with an ε₂ under 2, or under 5 if that zero is sharp. The strongest peak of energy loss can lie far higher. Over 8 eV ε₁ often grazes zero, so the plasmon can be many eV wide, and another zero could have counted. Its energy hasn't been tested against measurement."], "values": {"unscreened_plasma_energy_of_free_electrons_eV": 1.76, "least_unscreened_plasma_energy_over_polarisations_eV": 1.59, "polarisation_of_plasmon_and_onset": "along b", "lowest_plasmon_eV": 11.21, "interband_onset_eV": null, "reflectance_percent": {"450 nm": 51, "550 nm": 51, "633 nm": 50, "650 nm": 50}, "permittivity_at_633_nm": {"ε1": 3.2, "ε2": 18}, "dip_in_reflectance": {"wavelength_nm": 600, "reflectance_percent": 49}, "interband_ε2": {"0.5 eV": 70, "0.75 eV": 53, "1 eV": 36, "1.25 eV": 26, "1.5 eV": 24, "2 eV": 18, "3 eV": 17, "5 eV": 6.1}, "colour_CIELAB": {"L*": 77, "a*": -1, "b*": -1, "C*": 1}, "sunlight_absorbed_by_an_opaque_piece_percent": 44, "daylight_through_a_10_nm_film_percent": 23, "width_of_hyperbolic_range_eV": 0.0, "absorption_of_a_small_sphere_in_water_um2_per_um3": {"400 to 700 nm": 14, "700 to 1350 nm": 5.5}, "mean_interband_ε2_from_800_to_2500_nm": 40}, "structure": {"cell": {"a": 6.83, "b": 8.431, "c": 5.89}, "sites": [["Sc", "4c", 0.0405, 0.25, 0.1173], ["Sc", "8d", 0.1786, 0.0613, 0.669], ["Ru", "4c", 0.3877, 0.25, 0.968]], "relaxed_in": "r²SCAN", "starting_structure": "a calculated one from the Alexandria database"}, "ground_state": {"method": "r²SCAN", "program": "dft", "energy_above_hull_meV_per_atom": 12, "magnetic_order": "none"}, "notes_on_the_results": {"notes": ["The free electrons' plasma energy is 1.76 eV (1.6 along a, 2.0 along b and 1.6 along c). The plasmon is given for light polarised along b, where the crystal conducts best. That polarisation's ε₁ first rises through zero at 0.23 eV, but with an ε₂ of 127 that is too damped to count as a plasmon. The lowest zero that is sharp, or has little loss, is the plasmon at 11.21 eV.", "For light polarised along b, the ε₂ of the transitions between bands is already over 1 at 0.3 eV, the lowest energy that is looked at, so no onset is given. A clear window, in which it stays under 1 just above the plasmon, is looked for only where the plasmon lies under 5 eV.", "At 633 nm, depending on the polarisation, it reflects 52% along a, 49% along b and 49% along c, a contrast of 3 points.", "The absorption of a small sphere of it in water has no strong, clear peak between 0.5 and 5 eV, but rises to 87 μm² per μm³ by 5 eV. The sphere's plasmon needs ε₁ near −3.5 and a small ε₂.", "From 0.88 eV to 1.60 eV, ε₁ is negative for one polarisation and positive for another, and that is the widest of several such stretches. But to count as hyperbolic it has to be larger in size than ε₂ in both, and no such range is 0.05 eV wide. Within that stretch it comes nearest at 1.32 eV, where ε is 5.1 + 21i along a, 2.4 + 28i along b and −5.1 + 23i along c."]}, "run_times": {"this_property": ["r²SCAN single point with independent-particle optics (16 atoms, 180 k-points, 90-point k-mesh for the optics, 277 bands, k·p interpolation between the k-points): 4.0 min on 4 vCPUs (Intel Xeon)."]}}